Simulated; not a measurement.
{"formula": "ThPuP2", "space_group": "R-3m", "property": "magnetic ground state among collinear orders", "method": {"name": "r²SCAN", "program": "dft", "known_error": "On compounds of Ce, Yb and the actinides in our tests, it told rightly whether a magnet has a net moment or is an antiferromagnet in 29 of 41, and gave moments to 30 of 43 that have no magnetic order."}, "notes": ["The moments are spins alone, and a site's is that within a sphere whose radius is about 0.4 of its atom's shortest bond.", "The values with spin–orbit coupling rest on a further run, with no atom moved and the spins started along c. All the others leave it out. A small change in an actinide's spin doesn't show that the coupling matters little.", "A partly filled 5f shell has several states in r²SCAN, and a calculation can end in one that is up to 0.1 eV per atom above the lowest, with another gap and another ranking of the magnetic orders. In our tests, r²SCAN's volumes for metals with moments on plutonium ran from 6% too small to 10% too large.", "The moments on plutonium are the spins alone, without the orbital moment, which opposes the spin and is usually as large or larger. The real moments on plutonium, and their order, may be quite different, and in many such metals they vanish. With five 5f electrons plutonium's real moment is about 1 μB at most, and with six it is zero, so a larger spin here doesn't mean a larger real moment.", "The fillings of the 5f orbitals in these states weren't compared, so some of the difference between them may not be a coupling of the spins.", "DFT can miss strong correlation in the 5f bands of plutonium, so the real states at the Fermi level may be quite different.", "r²SCAN can give a metal moments that are too large, or that the real one lacks, and can choose the wrong order."], "caution": "Some of these results are doubtful; see the notes after them.", "values": {"magnetic_order": "antiferromagnetic", "kind_of_order_is_decided_in_this_method": true, "net_moment_μB_per_formula_unit": 0.0, "site_moments_μB": {"Pu": [4.84, -4.84], "P": [0.07, -0.07]}, "with_spin_orbit": {"sizes_of_spin_moments_μB": {"Pu": 4.61}}, "without_it_on_the_same_k_points": {"sizes_of_spin_moments_μB": {"Pu": 4.84}}, "list_of_orders": [{"order": "the ground state's order (spins opposed in none of the Pu–Pu pairs at 4.11 Å, none at 7.11 Å and all at 7.13 Å)", "energy_meV_per_magnetic_atom": -77}, {"order": "parallel spins", "energy_meV_per_magnetic_atom": 0}, {"order": "spins opposed in 2/3 of the Pu–Pu pairs at 4.11 Å, 2/3 at 7.11 Å and 1/3 at 7.13 Å", "energy_meV_per_magnetic_atom": 61}, {"order": "spins opposed in 2/3 of the Pu–Pu pairs at 4.11 Å, 2/3 at 7.11 Å and 2/3 at 7.13 Å", "energy_meV_per_magnetic_atom": 66}]}, "structure": {"cell": {"a": 4.109, "c": 20.099}, "sites": [["Th", "3a", 0, 0, 0], ["Pu", "3b", 0, 0, 0.5], ["P", "6c", 0, 0, 0.2487]], "relaxed_in": "r²SCAN", "starting_structure": "a calculated one from the Alexandria database"}, "ground_state": {"method": "r²SCAN", "program": "dft", "energy_above_hull_meV_per_atom": 0}, "notes_on_the_results": {"notes": ["By their coarse meshes of k-points, the list's energies can be several meV off.", "Spins are parallel out to 4.11 Å, and opposed in half of the Pu–Pu pairs at 7.11 Å and in half at 8.21 Å. The spins form alternating (001) layers, 6.7 Å apart.", "This is the lowest state found from six collinear starts. The list's distances and energies, per Pu, are from rougher runs with fewer k-points, on the structure relaxed from parallel spins. With the two compared states relaxed and with the full k-points, this state lies 74 meV per Pu below parallel spins. The list leaves out further states, from +76 up."]}}